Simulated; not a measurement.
{"material": "amorphous W₆₀Zr₂₄B₁₆", "nominal_atomic_percent": {"B": 16.0, "W": 60.0, "Zr": 24.0}, "how_its_cells_were_made": "The learned potential PET-MAD-S 1.6 cooled 6 melts of about 100 atoms (starting temperature 4500 K) at 120 K/ps, with its pressure corrected to DFT's, to 45% of their starting temperature, and then to 300 K in a few ps. VASP, in r²SCAN at one k-point, without spin, then relaxed each glass's atoms and volume at 0 K. So fast a quench leaves more disorder than a real glass has, and the composition may really crystallise or unmix.", "cell": "Number 3 of 6. One cell's values scatter about the glass's.", "atoms_in_the_cell": {"B": 16, "W": 60, "Zr": 24}, "structure": {"method": "A learned potential's quench, relaxed in r²SCAN by VASP.", "cubic_cell_side_angstrom": 11.751, "positions_angstrom": {"B": [[9.39, 4.26, 8.4], [0.36, 2.25, 9.22], [6.06, 1.41, 7.41], [9.8, 0.43, 7.84], [10.11, 3.26, 3.99], [8.69, 4.45, 1.38], [4.25, 6.65, 5.45], [11.71, 5.07, 11.61], [5.53, 5.99, 6.56], [11.39, 8.12, 2.82], [8.91, 3.04, 2.65], [10.41, 5.55, 7.56], [3.15, 9.05, 7.56], [11.19, 11.52, 6.9], [11.75, 9.41, 9.02], [2.94, 0.7, 1.52]], "W": [[1.41, 11.71, 0.03], [10.44, 11.4, 0.43], [4.58, 2.1, 9.1], [2.75, 5.5, 3.99], [4.59, 4.51, 10.13], [11.74, 9.12, 0.85], [1.7, 8.59, 3.29], [2.14, 4.81, 11.07], [7.82, 5.26, 6.84], [11.7, 7.45, 7.98], [4.23, 10.66, 2.58], [9.23, 6.42, 9.21], [1.21, 11.33, 2.56], [5.99, 6.26, 8.77], [9.87, 2.24, 9.4], [4.18, 3.14, 4.35], [4.84, 1.62, 2.11], [4.89, 8.63, 9.31], [7.02, 7.3, 4.99], [3.21, 2.43, 11.5], [5.64, 3.63, 7.18], [0.41, 7.11, 10.65], [4.28, 4.61, 1.56], [10.06, 8.9, 10.35], [0.28, 1.78, 7.17], [5.87, 2.49, 11.62], [9.68, 7.08, 6.14], [2.91, 10.3, 5.28], [6.89, 4.99, 0.05], [9.24, 8.06, 3.36], [2.29, 7.69, 5.85], [8.27, 2.35, 7.39], [11.66, 4.58, 9.19], [10.83, 1.54, 2.54], [3.46, 4.68, 6.34], [6.72, 10.18, 10.31], [9.59, 4.55, 10.91], [2.97, 0.96, 3.86], [0.73, 0.18, 5.02], [0.8, 5.27, 6.68], [8.04, 0.85, 2.8], [8.97, 11.24, 9.93], [11.5, 11.66, 9.45], [5.59, 9.17, 0.88], [6.72, 3.69, 2.33], [1.35, 10.5, 7.44], [8.52, 9.42, 0.94], [10.15, 3.9, 6.08], [2.16, 0.78, 9.3], [8.48, 9.43, 5.47], [2.65, 9.36, 0.94], [6.87, 6.99, 2.04], [2.28, 3.47, 8.79], [10.8, 4.08, 1.83], [7.36, 3.84, 9.47], [5.72, 5.18, 4.38], [10.06, 9.85, 7.61], [2.85, 1.58, 6.63], [6.98, 11.6, 0.74], [6.88, 1.05, 9.65]], "Zr": [[7.46, 11.24, 7.35], [2.88, 6.62, 8.53], [9.65, 0.83, 5.32], [0.85, 3.13, 4.7], [4.32, 11.56, 11.22], [10.17, 10.6, 3.05], [5.49, 0.49, 5.16], [11.58, 6.03, 4.04], [6.84, 9.87, 3.39], [4.41, 11.16, 8.0], [8.7, 5.32, 3.8], [7.4, 2.83, 4.83], [0.16, 2.49, 11.47], [7.62, 8.34, 8.06], [9.89, 6.72, 0.99], [8.71, 2.17, 0.31], [11.54, 9.2, 5.26], [1.49, 6.36, 1.54], [1.93, 2.99, 2.13], [4.2, 6.95, 11.54], [4.37, 7.72, 3.18], [5.16, 8.8, 6.24], [2.17, 9.46, 9.93], [7.34, 7.54, 10.95]]}}, "density": {"method": "The volume that VASP's r²SCAN gave after the learned potential's quench.", "known_error": "Against 31 measured amorphous metals it was 3% high on average, and its root-mean-square error in a change was 9%.", "g_per_cm3": 13.7}, "resistivity": {"method": "Calculated by the Kubo–Greenwood formula, in r²SCAN without spin, by our plane-wave PAW DFT code, at 500 eV on a shifted 3×3×3 mesh. The formula's delta function is broadened to a half-width of 0.1 eV at 1/e of its height. The conductivity is averaged over the axes. The structure is VASP's relaxed one, with no thermal motion, so the temperature enters only by the Fermi function. Spin–orbit coupling, localisation beyond the cell, and a real sample's impurities, voids and surfaces are left out.", "known_error": "It narrowly missed our bar on 93 measured amorphous metals with under 40% of Mn, Fe and Co. It was about 10% low on average, and the root-mean-square error of the logarithm was 26% (32% among films), against 53% for one constant. By a split made afterwards, the 71 that are based on transition metals give 21% against 28%, with 83% of clearly different pairs in the right order, where our bar is 85%. All ten that measure over 300 µΩ cm came out at 0.4 to 0.7 of that. Only one of the 93 held nitrogen, and none was a boride or phosphide of an early transition metal.", "cautions": ["Some of these results are doubtful; see the notes after them."], "at_300_k_microohm_cm": 172.0, "at_other_broadenings_microohm_cm": {"0.05 eV": 183.0, "0.2 eV": 166.0, "0.4 eV": 158.0}, "notes_on_the_results": {"cautions": ["In this cell, the program found no broadening at which the conductivity is level at 300 K.", "Among the checked alloys that were calculated at 100 to 200 µΩ cm, one constant did as well as this method (22%), so a small difference from another such alloy may not be real."]}}, "density_of_states": {"method": "Our sums over the same levels, in r²SCAN without spin, by our plane-wave PAW DFT code, each broadened by exp(−x²/s²) with s = 0.15 eV, and counting both spins.", "known_error": "It wasn't checked against measurements. A measured Sommerfeld coefficient is larger than the bare one, by the electrons' coupling to vibrations and spins.", "at_the_fermi_level_per_ev_and_atom": 0.62}, "run_times": ["r²SCAN ground state and Kubo–Greenwood sums in our DFT code (100 atoms): 252 s on 16 vCPUs (AMD EPYC)."]}